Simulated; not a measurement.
{"formula": "Cr3Rh2Ir3", "space_group": "Immm", "property": "magnetic ground state among collinear orders", "method": {"name": "r²SCAN", "program": "dft", "known_error": "On metals of V to Ni other than oxides and halides in our tests, it told rightly whether a magnet has a net moment or is an antiferromagnet in 82 of 96, made strong magnets' net moments 14% too large on average, and gave moments to 13 of 22 that have no magnetic order. Its competing phases and elements may have used any of our builds. Put on one zero, their energies agreed within 0.13 meV per atom in nine of ten, but about one magnetic run in fifty ended in another state."}, "notes": ["The moments are spins alone, and a site's is that within a sphere whose radius is about 0.4 of its atom's shortest bond.", "A label such as Cr1 counts that element's sites, in the structure's order.", "The values with spin–orbit coupling rest on a further run, with no atom moved and the spins started along c. All the others leave it out.", "The polarisation is averaged over about 0.1 eV.", "Moments that are too large can reverse the polarisation's sign, as they do in iron.", "r²SCAN puts the magnetic metals Cr, Fe and Co too low in energy beside many of their compounds, so one that has been made can seem unstable, most of all where that element is among its competing phases.", "In our tests r²SCAN made most magnetic metals' net moments too large, a few by over half. A weak moment can be several times too large, and even a large one may not be real.", "r²SCAN's large moments on Cr made several metals' volumes over 5% too large in our tests."], "caution": "Some of these results are doubtful; see the notes after them.", "values": {"magnetic_order": "ferrimagnetic", "kind_of_order_is_decided_in_this_method": false, "net_moment_μB_per_formula_unit": 2.21, "magnetisation_T": 0.24, "site_moments_μB": {"Cr1": -2.55, "Cr2": 2.69, "Rh": -0.31, "Ir2": -0.1}, "spin_polarisation_at_fermi_level_percent": 17, "with_spin_orbit": {"sizes_of_spin_moments_μB": {"Cr": {"from": 2.56, "to": 2.66}, "Rh": 0.31}, "net_spin_moment_μB_per_formula_unit": 2.1}, "without_it_on_the_same_k_points": {"sizes_of_spin_moments_μB": {"Cr": {"from": 2.55, "to": 2.68}, "Rh": 0.32}, "net_spin_moment_μB_per_formula_unit": 2.13}, "list_of_orders": [{"order": "spins opposed in all of the Cr1–Cr2 pairs at 2.75 Å, none of the Cr1–Cr1 pairs at 3.70 Å, none of the Cr2–Cr2 pairs at 3.92 Å and all at 4.64 Å", "energy_meV_per_magnetic_atom": -158}, {"order": "the ground state's order (spins opposed in all of the Cr1–Cr2 pairs at 2.75 Å, none of the Cr1–Cr1 pairs at 3.70 Å, none of the Cr2–Cr2 pairs at 3.92 Å and none at 4.64 Å)", "energy_meV_per_magnetic_atom": -155}, {"order": "spins opposed in half of the Cr1–Cr2 pairs at 2.75 Å, all of the Cr1–Cr1 pairs at 3.70 Å, all of the Cr2–Cr2 pairs at 3.92 Å and half at 4.64 Å", "energy_meV_per_magnetic_atom": -101}, {"order": "parallel spins", "energy_meV_per_magnetic_atom": 0}]}, "structure": {"cell": {"a": 3.748, "b": 3.8, "c": 15.337}, "sites": [["Cr", "2a", 0, 0, 0], ["Cr", "4j", 0.5, 0, 0.3775], ["Rh", "4i", 0, 0, 0.2514], ["Ir", "2c", 0.5, 0.5, 0], ["Ir", "4j", 0.5, 0, 0.1264]], "relaxed_in": "r²SCAN", "starting_structure": "a calculated one from the Alexandria database"}, "ground_state": {"method": "r²SCAN", "program": "dft", "energy_above_hull_meV_per_atom": 16}, "notes_on_the_results": {"notes": ["By their coarse meshes of k-points, the list's energies can be several meV off.", "The magnetic order is undecided, since the lowest states are too close to rank with confidence. One of them has opposed spins and no net moment, and the values are for another. Spins are opposed in all of the Cr1–Cr2 pairs at 2.67 Å and in none of the Cr1–Cr1 pairs at 3.75 Å.", "This is the lowest state found from 13 collinear starts. The list's distances and energies, per Cr, are from rougher runs with fewer k-points, on the structure relaxed from parallel spins. With the two compared states relaxed and with the full k-points, this state lies 179 meV per Cr below parallel spins. The order that is lowest in the list ends 0.1 meV per Cr above this one. The list leaves out further states, from −68 up."]}}